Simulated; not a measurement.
{"formula": "ScZr5Rh6", "space_group": "Cmmm", "property": "relaxed structure and formation energy", "method": {"name": "r²SCAN", "program": "dft", "known_error": "On alloys and other crystals with few anions or none in our tests, it missed measured formation enthalpies by 0.05 eV per atom and volumes by 1.5% on average. Its competing phases and elements may have used any of our builds. Put on one zero, their energies agreed within 0.13 meV per atom in nine of ten, but about one magnetic run in fifty ended in another state."}, "notes": ["A learned potential took the relaxation's first steps, and DFT finished it. No distortion of lower symmetry was looked for, except any that an order of spins or orbitals brings, so the crystal may be unstable against one.", "The hull is built from a list of measured and predicted phases of these elements, in the same method. Most of those were relaxed by a learned potential and then loosely by DFT, which in a few left the potential's cell as it was.", "In our tests the cohesive energies of 22 transition metals missed by 0.4 eV per atom on average, and a compound carries its elements' errors in proportion.", "The states at the Fermi level are averaged over about 0.1 eV.", "A label such as Zr1 counts that element's sites, in the structure's order.", "The formation energy is relative to hcp Sc (ferromagnetic in r²SCAN, unlike the real metal; the moments lower that metal by about 40 meV per Sc atom), ω-Zr (lower in r²SCAN than its usual form) and fcc Rh.", "Our list of phases has no other structure of this formula, so none was compared."], "values": {"formation_energy_eV_per_atom": -0.843, "energy_above_hull_meV_per_atom": 62, "cohesive_energy_eV_per_atom": 6.27, "band_gap_eV": 0.0, "states_at_fermi_level_per_eV_per_atom": 0.88, "unenhanced_sommerfeld_coefficient_mJ_per_K2_per_mol_of_atoms": 2.07, "density_g_per_cm3": 8.84, "volume_Å3_per_atom": 17.5, "magnetic_order": "none", "dimensions_of_bonding": 3, "is_polar": false, "nearest_neighbours_Å": {"Zr–Rh": 2.82, "Sc–Rh": 2.84}, "neighbours": {"Sc": "8 Rh at 2.84 Å and 6 Zr (2 at 3.20 and 4 at 3.29 Å)", "Zr1": "8 Rh (4 at 2.83 and 4 at 2.84 Å), 2 Sc at 3.20 Å and 4 Zr at 3.30 Å", "Zr2": "8 Rh (2 at 2.82, 4 at 2.83 and 2 at 2.85 Å), 4 Zr (2 at 3.20 and 2 at 3.34 Å) and 2 Sc at 3.29 Å", "Zr3": "8 Rh at 2.83 Å and 6 Zr (2 at 3.20, 2 at 3.30 and 2 at 3.31 Å)", "Rh1": "6 Zr (2 at 2.82 and 4 at 2.83 Å), 2 Sc at 2.84 Å and 6 Rh (1 at 3.19, 1 at 3.21 and 4 at 3.31 Å)", "Rh2": "7 Zr (5 at 2.83, 1 at 2.84 and 1 at 2.85 Å), 1 Sc at 2.84 Å and 6 Rh (2 at 3.20, 2 at 3.30 and 2 at 3.31 Å)"}, "lowest_mixture_of_other_formulas": [{"formula": "ZrRh", "space_group": "Pnma", "share_of_atoms": 0.833, "formation_energy_eV_per_atom": -0.871, "structure_is_from": "the Materials Project"}, {"formula": "ScRh", "space_group": "Pm-3m", "share_of_atoms": 0.167, "formation_energy_eV_per_atom": -1.075, "structure_is_from": "the Materials Project"}], "energy_above_that_mixture_meV_per_atom": 62}, "structure": {"cell": {"a": 4.674, "b": 14.031, "c": 6.405}, "sites": [["Sc", "2a", 0, 0, 0], ["Zr", "2d", 0, 0, 0.5], ["Zr", "4i", 0, 0.3349, 0], ["Zr", "4j", 0, 0.3335, 0.5], ["Rh", "4l", 0, 0.5, 0.2507], ["Rh", "8n", 0, 0.167, 0.25]], "relaxed_in": "r²SCAN", "before_relaxation": {"source": "a calculated one from the Alexandria database", "space_group": "Cmmm", "cell": {"a": 4.646, "b": 13.917, "c": 6.608}, "sites": [["Sc", "2a", 0, 0, 0], ["Zr", "2d", 0, 0, 0.5], ["Zr", "4i", 0, 0.3348, 0], ["Zr", "4j", 0, 0.3333, 0.5], ["Rh", "4l", 0, 0.5, 0.2491], ["Rh", "8n", 0, 0.1662, 0.2485]]}}, "notes_on_the_results": {"notes": ["No lower state came from starting with parallel or opposed spins."]}, "run_times": {"relaxation_and_ground_state": ["The learned potential PET-MAD, first guess at the structure, which DFT may not use (12 atoms): 9 s on 4 vCPUs (AMD EPYC).", "r²SCAN single point, 16 runs (12 atoms): from 18 s (160 k-points, light settings) to 52 s (160 k-points, spin-polarised, light settings) on 4 vCPUs, summing to 8.1 min.", "r²SCAN single point, 4 runs: from 15 s (12 atoms, 160 k-points, spin-polarised, light settings) to 24 s (24 atoms, 80 k-points, spin-polarised, light settings) on 16 vCPUs, summing to 75 s.", "r²SCAN relaxation, 2 runs (12 atoms, 7 steps): 25 s (432 k-points) and 29 s (200 k-points) on 16 vCPUs.", "r²SCAN single point with band energies (12 atoms, 216 k-points, bands at 188 k-points): 13 s on 16 vCPUs (AMD EPYC).", "Together these used 71 vCPU-minutes."]}}